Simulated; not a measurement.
{"formula": "Zn2FeRh3O8", "space_group": "R-3m", "property": "band gap", "method": {"name": "HSE06, without phonons or spin–orbit coupling", "program": "dft", "known_error": "In our tests on 44 magnetic insulators of 3d metals, HSE06 missed the measured gap, mostly an edge of absorption, by 0.7 eV on average, and was usually too wide."}, "notes": ["Whether the gap is direct is judged in the zone of the magnetic cell, which is twice as large as the crystal's primitive cell and folds its bands.", "Excitations within a partly filled d shell can absorb light far below this gap.", "The remaining notes are on the crystal's structure and ground state.", "r²SCAN+U can choose the wrong magnetic order, or give one to a crystal that really has none."], "structure": {"cell": {"a": 6.07, "c": 14.383}, "sites": [["Zn", "6c", 0, 0, 0.3792], ["Fe", "3a", 0, 0, 0], ["Rh", "9d", 0.5, 0, 0.5], ["O", "6c", 0, 0, 0.24], ["O", "18h", 0.1539, 0.8461, 0.0856]], "relaxed_in": "r²SCAN+U (U = 2.5 eV on Fe)", "starting_structure": "a guess, made by putting other elements into another crystal's structure, and relaxing or resizing it with learned potentials"}, "values": {"band_gap_eV": 2.63, "gap_type": "indirect", "least_direct_gap_eV": 2.77, "sizes_of_the_largest_moments_within_atomic_spheres_μB": {"Fe": 4.06}}, "ground_state": {"method": "r²SCAN+U", "program": "dft", "energy_above_hull_meV_per_atom": 0, "band_gap_eV": 1.35, "magnetic_order": "antiferromagnetic"}, "run_times": {"this_property": ["HSE06 single point with band energies (28 atoms, 24 k-points, bands at 4 k-points, spin-polarised): 71 s on 16 vCPUs (AMD EPYC)."]}}